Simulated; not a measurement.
{"formula": "Pd5Bi4", "space_group": "C2/m", "property": "optical response and colour of a metal", "method": {"name": "r²SCAN", "program": "dft", "known_error": "In our tests on 21 metals, its reflectance near 633 nm missed the measured one by 4 percentage points in the median, but by 19 to 28 in copper, TiN and AuAl₂, and in an earlier test by 38 in VN."}, "notes": ["The spectrum is that of independent particles, without local fields or spin–orbit coupling. The free electrons' damping isn't calculated, but taken as 0.1 eV. The transitions between bands are smeared by 0.1 eV, and their lifetimes, which would smooth peaks and dips, are left out.", "A reflectance is a flat surface's at normal incidence, and the colour is that of its mirror reflection in daylight. They and ε are means over polarisations. The film is free-standing and has that mean ε, and the sunlight is AM1.5G. The sphere is far smaller than the wavelength, and a value for a range is a mean over photon energy.", "The lowest plasmon is taken as the first energy at which ε₁ rises through zero with an ε₂ under 2, or under 5 if that zero is sharp. The strongest peak of energy loss can lie far higher. Over 8 eV ε₁ often grazes zero, so the plasmon can be many eV wide, and another zero could have counted. Its energy hasn't been tested against measurement."], "values": {"unscreened_plasma_energy_of_free_electrons_eV": 4.51, "least_unscreened_plasma_energy_over_polarisations_eV": 3.84, "polarisation_of_plasmon_and_onset": "in the direction in which the crystal conducts best", "lowest_plasmon_eV": 10.69, "interband_onset_eV": null, "reflectance_percent": {"450 nm": 59, "550 nm": 62, "633 nm": 63, "650 nm": 63}, "permittivity_at_633_nm": {"ε1": -6.9, "ε2": 25}, "interband_ε2": {"0.5 eV": 106, "0.75 eV": 69, "1 eV": 48, "1.25 eV": 35, "1.5 eV": 29, "2 eV": 24, "3 eV": 14, "5 eV": 7.0}, "plasmonic_quality_−ε1/ε2_at_633_nm": 0.28, "colour_CIELAB": {"L*": 83, "a*": -1, "b*": 3, "C*": 3}, "sunlight_absorbed_by_an_opaque_piece_percent": 34, "daylight_through_a_10_nm_film_percent": 19, "width_of_hyperbolic_range_eV": 0.0, "absorption_of_a_small_sphere_in_water_um2_per_um3": {"400 to 700 nm": 14, "700 to 1350 nm": 4.1}, "mean_interband_ε2_from_800_to_2500_nm": 53}, "structure": {"cell": {"a": 10.488, "b": 3.783, "c": 10.492, "beta": 115.8}, "sites": [["Pd", "2a", 0, 0, 0], ["Pd", "4i", 0.3643, 0, 0.3849], ["Pd", "4i", 0.4384, 0, 0.1576], ["Bi", "4i", 0.0919, 0, 0.3856], ["Bi", "4i", 0.2778, 0, 0.8501]], "relaxed_in": "r²SCAN", "starting_structure": "a calculated one from the Open Quantum Materials Database"}, "ground_state": {"method": "r²SCAN", "program": "dft", "energy_above_hull_meV_per_atom": 73, "magnetic_order": "none"}, "notes_on_the_results": {"notes": ["The free electrons' plasma energy is 4.51 eV (5.0 along b, 4.7 at 57° from c and 3.8 at 31° from a). The plasmon is given for light polarised in the direction in which the crystal conducts best. With the transitions between bands, the lowest plasmon lies at 10.69 eV, where that polarisation's ε₁ rises through zero and ε₂, with the free electrons' part, is 1.9.", "For light polarised in the direction in which the crystal conducts best, the ε₂ of the transitions between bands is already over 1 at 0.3 eV, the lowest energy that is looked at, so no onset is given. A clear window, in which it stays under 1 just above the plasmon, is looked for only where the plasmon lies under 5 eV.", "At 633 nm, depending on the polarisation, the reflectance runs from 57 to 66%, a contrast of 9 points.", "The absorption of a small sphere of it in water has no strong, clear peak between 0.5 and 5 eV, but rises to 75 μm² per μm³ by 5 eV. The sphere's plasmon needs ε₁ near −3.5 and a small ε₂.", "From 1.62 eV to 1.95 eV, ε₁ is negative for one polarisation and positive for another. But to count as hyperbolic it has to be larger in size than ε₂ in both, and no such range is 0.05 eV wide. Within that stretch it comes nearest at 1.80 eV, where ε is −12 + 26i at 44° from a and 1.1 + 24i at 18° from c."]}, "run_times": {"this_property": ["r²SCAN single point with independent-particle optics (9 atoms, 400 k-points, 100-point k-mesh for the optics, 156 bands, k·p interpolation between the k-points): 59 s on 16 vCPUs (Intel Xeon)."]}}